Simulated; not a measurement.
{"formula": "Mg3ZnO4", "space_group": "Pmmm", "property": "point defect", "of": {"defect": "O vacancy", "site": ["O", "2s", 0.5, 0, 0.2447]}, "method": {"name": "HSE06 supercell at one k-point, with the atoms held where r²SCAN left them after a search in PBEsol, and corrected for its size", "program": "VASP 6.6.1, with our DFT code for the band gap and the permittivities, and pydefect 0.10.1 for the correction", "known_error": "Seven anion vacancies' levels were 0.5 eV from measured ones on average."}, "notes": ["The remaining notes are on the crystal's structure and ground state.", "The gap in r²SCAN is typically 20 to 30% too narrow, by our tests."], "caution": "Some of these results are doubtful; see the notes after them.", "structure": {"cell": {"a": 2.988, "b": 4.219, "c": 5.968}, "sites": [["Mg", "1a", 0, 0, 0], ["Mg", "2t", 0.5, 0.5, 0.2501], ["Zn", "1c", 0, 0, 0.5], ["O", "1e", 0, 0.5, 0], ["O", "1g", 0, 0.5, 0.5], ["O", "2s", 0.5, 0, 0.2447]], "relaxed_in": "r²SCAN", "starting_structure": "a calculated one from the Alexandria database"}, "values": {"host_band_gap_eV": 4.88, "stable_charges": [2, 1, 0], "further_charges_may_be_stable": true, "transition_levels": [{"charges": "+2/+1", "above_valence_band_eV": 2.28, "below_conduction_band_eV": 2.6}, {"charges": "+1/0", "above_valence_band_eV": 2.72, "below_conduction_band_eV": 2.16}]}, "ground_state": {"method": "r²SCAN", "program": "our DFT code", "energy_above_hull_meV_per_atom": 23, "magnetic_order": "none"}, "notes_on_the_results": {"notes": ["Charges from +2 to 0 were calculated, in a supercell of 96 atoms whose images lie 10.3 Å apart. There, at one mean-value k-point, away from Γ, VASP relaxed eight defect structures with PBEsol, and then, with r²SCAN, the best at each charge that the defect held. A relaxation stops, often at its first step in the second functional, once it is predicted to gain under 4 meV more in the first or 8 meV in the second, and that gain is counted. One that runs out of steps may have up to 50 meV left. The size correction (after Kumagai and Oba) uses a static permittivity of 11.9 to 13.0 by axis. Of three sites it is on the one that is lowest at a charge of +2, by 0.20 and 0.73 eV in PBEsol. Its other charges were started only there, and on another site its levels may differ.", "VASP then ran HSE06 on three of the defect's structures and on the perfect cell, with the atoms held. Those are the states that were stable in r²SCAN or might become so, and the hybrid hasn't tested any other charge. The valence-band top is the perfect cell's highest level, moved by r²SCAN's step from its k-point to the true top, and the gap of 4.9 eV is HSE06's by our DFT code.", "As the Fermi level rises through the gap, the defect's charge goes from +2 to +1, then 0. (+2/+1) lies 2.28 eV above the valence-band top and 2.60 eV below the conduction-band bottom. (+1/0) lies 2.72 eV above the valence-band top and 2.16 eV below the conduction-band bottom. No negative state was found to be stable in the gap.", "Counting from the valence-band top, the study from r²SCAN's energies, in the same gap, has (+2/+1) at 2.35 eV; (+1/0) at 2.80 eV.", "At a charge of +2, its 4 nearest Mg (at first 2.10 Å away) move about 0.2 Å outwards, and its 2 nearest Zn (at first 2.13 Å away) move about 0.15 Å outwards. At a charge of +1, with one unpaired electron, its 4 nearest Mg (at first 2.10 Å away) move about 0.1 Å outwards, and its 2 nearest Zn (at first 2.13 Å away) move by under 0.05 Å on average. At a charge of 0, its 4 nearest Mg (at first 2.10 Å away) move about 0.1 Å outwards, and its 2 nearest Zn (at first 2.13 Å away) move about 0.25 Å inwards.", "No run was made at a negative charge, since the search stops where PBEsol shows no level of the defect's own for more electrons, so such a state isn't ruled out.", "HSE06 often makes so wide a gap too narrow, by a few tenths of an eV or, in the widest, by over 2 eV, so levels may lie further from one edge or both than is given, and one just inside the true gap may be missed.", "Another form of this crystal is 1 meV per atom lower, so this one may be unstable to a distortion that this supercell can't hold."]}, "run_times": {"this_property": ["Our DFT code, r²SCAN single point (8 atoms, 120 k-points): 6 s on 4 vCPUs (AMD EPYC).", "Our DFT code, HSE06 single point with band energies (8 atoms, 108 k-points, bands at 4 k-points): 30 s on 16 vCPUs (AMD EPYC).", "Our DFT code, r²SCAN single point with band energies (8 atoms, 256 k-points, bands at 4 k-points): 6 s on 4 vCPUs (AMD EPYC).", "Our DFT code, r²SCAN DFPT Γ-point phonons, permittivity and Born charges with their ground state (8 atoms, 120 k-points, further k-points of its own for the field's response): 13 s on 16 vCPUs (AMD EPYC).", "pydefect, finite-size charge corrections, 10 runs: 2 to 3 s each on 4 vCPUs, summing to 25 s.", "Its runs, timed or not, include those on the perfect crystal, and the semilocal search for the defect's structures."]}}